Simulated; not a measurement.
{"formula": "Sr3Fe2O5", "space_group": "Cmmm", "property": "surface energy and band edges", "of": {"face": "(0 4 1)", "termination": "half a plane of O, with SrO at 0.68 Å beneath it as cut"}, "method": {"name": "r²SCAN+U (U = 2.5 eV on Fe) on a slab, with HSE06 for the band edges that are marked so", "program": "dft", "known_error": "Magnets with a gap are untested, and on ten faces of other crystals ionisation energies were on average 0.8 eV too low in r²SCAN and 0.4 eV off in HSE06, and up to 1.7 and 1.1 too low. No slab in those tests had a U."}, "notes": ["The slab was started in the crystal's magnetic order, and no other was tried at the face.", "The band edges are the crystal's own, and leave out the face's states in the gap.", "The moments are sizes, for each element's outermost atoms, however deep those lie. Each is within a sphere whose radius is about 0.4 of its atom's shortest bond, so a change in that bond at the face changes the value by that alone.", "The cut leaves half of one plane on each side, and a face that ends in a whole plane can have very different values.", "The cut breaks 23.9 Sr–O (2.55 to 3.02 Å) and 2.0 Fe–O (2.01 Å) bonds per nm², for the two new faces together.", "The slab is bare and stoichiometric. A learned potential (PET-OMat) chose its cut and starting positions, from which r²SCAN+U relaxed it, with its middle held. A reconstruction may have been missed.", "The remaining notes are on the crystal's structure and ground state.", "A real form can lie above another if it is made at high pressure or temperature. DFT can also misrank two forms, as r²SCAN puts rutile above anatase, and hcp Co above bcc.", "In our tests on oxides, the gap in r²SCAN with a U missed measured ones by 0.5 eV on average, and was about as often too wide as too narrow.", "r²SCAN+U can choose the wrong magnetic order, or give one to a crystal that really has none."], "caution": "Some of these results are doubtful; see the notes after them.", "values": {"surface_energy_J_per_m2": null, "ionisation_energy_eV": 3.51, "electron_affinity_eV": 2.07, "ionisation_energy_hse06_eV": 4.02, "electron_affinity_hse06_eV": 1.86, "gap_at_face_eV": 1.17, "filled_surface_states_above_valence_top_eV": 0.27, "tensile_surface_stress_averaged_over_directions_N_per_m": 0.8, "outer_atoms_move_out_from_slab_middle_A": {"O": -0.3}, "moment_within_spheres_of_topmost_atoms_μB": {"Fe": 3.21}, "their_moment_within_spheres_in_the_crystal_μB": {"Fe": 3.37}}, "structure": {"cell": {"a": 4.047, "b": 20.872, "c": 3.361}, "sites": [["Sr", "2a", 0, 0, 0], ["Sr", "4i", 0, 0.1878, 0], ["Fe", "4j", 0, 0.4035, 0.5], ["O", "2c", 0.5, 0, 0.5], ["O", "4j", 0, 0.0958, 0.5], ["O", "4j", 0, 0.3083, 0.5]], "relaxed_in": "r²SCAN+U (U = 2.5 eV on Fe)", "starting_structure": "a calculated one from the Materials Project", "slab": {"atoms": 120, "thickness_A": 17.0, "surface_cell": {"a": 8.09, "b": 12.58, "gamma": 80.7}}}, "ground_state": {"method": "r²SCAN+U", "program": "dft", "energy_above_hull_meV_per_atom": 88, "magnetic_order": "antiferromagnetic"}, "notes_on_the_results": {"notes": ["Those differ slightly, which adds to the error of any difference between the runs, and can by itself fail a check.", "Relaxed in a learned potential, the crystal would itself distort in this face's cell. That may have lowered the surface energy by up to 0.12 J/m², so it isn't given as a value. The slab's free planes may have distorted too, so its other values are less sure.", "Relaxing moves O atoms by up to 2.1 Å, so the values are of a face that has rearranged, and may no longer end as it was cut.", "In HSE06 the crystal and the slab may have their open shells in different states, so its band edges are less sure.", "The surface stress isn't converged with thickness: a thinner slab gives 0.5 N/m.", "In the slab's middle, the orbitals that have a U started from the crystal's own filling. Near its faces they went on from a thinner slab's, which had started from that too. The free atoms were slightly shaken. Some or all of the outer Fe ions ended in another filling than the crystal's. The outer ions' other fillings weren't searched, and one may lie lower.", "The remaining notes are on the crystal's structure and ground state.", "Another structure of this formula, one from the Materials Project in space group Immm, lies 73 meV per atom below the crystal.", "The lowest calculated mixture of competing phases rests on the fitted energy of Fe, with which that metal's compounds are usually off by 0.1 eV for each of its atoms, and seldom by over 0.3. Alloys and other metal-rich compounds of Fe are left out in r²SCAN+U, and one of them might lower the mixture."]}, "run_times": {"this_property": ["The learned potential PET-OMat, first guess at the structure, which DFT may not use (20 atoms): 12 s on 4 vCPUs (AMD EPYC).", "The learned potential PET-OMat, screening and relaxations of candidate slabs, 5 runs: from 1.7 min (at most 96 atoms, 1 face) to 6.8 min (at most 200 atoms, 5 faces) on 16 vCPUs (AMD EPYC), summing to 17 min.", "r²SCAN+U relaxation in a fixed cell, 10 runs (spin-polarised): from 42 s (20 atoms, 42 k-points, 6 steps) to 6.6 min (100 atoms, 8 k-points, cell with vacuum, 6 steps) on 16 vCPUs (AMD EPYC), summing to 32 min.", "r²SCAN+U single point, 15 runs (spin-polarised): from 9 s (20 atoms, 54 k-points) to 4.0 min (120 atoms, 6 k-points, cell with vacuum) on 16 vCPUs (AMD EPYC), summing to 24 min.", "r²SCAN+U single point (20 atoms, 42 k-points, spin-polarised): 21 s on 4 vCPUs (AMD EPYC).", "r²SCAN+U single point with band energies, 4 runs (spin-polarised, cell with vacuum): from 6.2 min (100 atoms, 6 k-points, bands at 17 k-points) to 11 min (120 atoms, 6 k-points, bands at 17 k-points) on 16 vCPUs (AMD EPYC), summing to 32 min.", "r²SCAN+U single point with band energies (20 atoms, 30 k-points, bands at 1 k-point, spin-polarised): 18 s on 4 vCPUs (AMD EPYC).", "HSE06 single point with band energies (20 atoms, 30 k-points, bands at 2 k-points, spin-polarised): 61 s on 16 vCPUs (AMD EPYC).", "HSE06 single point, with its SCF unconverged (60 atoms, 4 k-points, spin-polarised, cell with vacuum): 15 min on 16 vCPUs (AMD EPYC).", "HSE06 single point, unfinished, 2 runs (60 atoms, 4 k-points, spin-polarised, cell with vacuum): 10 to 20 h each on 16 vCPUs (AMD EPYC).", "r²SCAN+U relaxation in a fixed cell, with its SCF unconverged (80 atoms, 4 k-points, spin-polarised, cell with vacuum): 22 min on 16 vCPUs (AMD EPYC).", "r²SCAN+U relaxation in a fixed cell (80 atoms, 4 k-points, spin-polarised, cell with vacuum, 7 steps): 62 min on 32 vCPUs (AMD EPYC).", "HSE06 single point (80 atoms, 2 k-points, spin-polarised, cell with vacuum): 45 min on 32 vCPUs (Intel Xeon).", "Together these used 575 vCPU-hours.", "These runs were for 5 cuts of its faces together."]}}